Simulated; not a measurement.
{"formula": "SrMnNiAs2", "space_group": "I-4m2", "property": "magnetic ground state among collinear orders", "method": {"name": "r²SCAN", "program": "dft", "known_error": "On metals of V to Ni other than oxides and halides in our tests, it told rightly whether a magnet has a net moment or is an antiferromagnet in 82 of 96, made strong magnets' net moments 14% too large on average, and gave moments to 13 of 22 that have no magnetic order. Its competing phases and elements may have used any of our builds. Put on one zero, their energies agreed within 0.13 meV per atom in nine of ten, but about one magnetic run in fifty ended in another state."}, "notes": ["The moments are spins alone, and a site's is that within a sphere whose radius is about 0.4 of its atom's shortest bond.", "The polarisation is averaged over about 0.1 eV.", "Moments that are too large can reverse the polarisation's sign, as they do in iron.", "In our tests r²SCAN made most magnetic metals' net moments too large, a few by over half. A weak moment can be several times too large, and even a large one may not be real."], "caution": "Some of these results are doubtful; see the notes after them.", "structure": {"cell": {"a": 4.023, "c": 12.23}, "sites": [["Sr", "2a", 0, 0, 0], ["Mn", "2c", 0, 0.5, 0.25], ["Ni", "2d", 0, 0.5, 0.75], ["As", "4e", 0, 0, 0.3605]], "relaxed_in": "r²SCAN", "starting_structure": "a calculated one from the Open Quantum Materials Database"}, "values": {"magnetic_order": "ferrimagnetic", "kind_of_order_is_decided_in_this_method": false, "net_moment_μB_per_formula_unit": 3.04, "magnetisation_T": 0.36, "site_moments_μB": {"Mn": 3.52, "Ni": -0.43, "As": -0.11}, "spin_polarisation_at_fermi_level_percent": 72, "list_of_orders": [{"order": "parallel spins on Mn with Ni opposed", "energy_meV_per_magnetic_atom": 0}, {"order": "spins opposed in none of the Mn–Mn pairs at 4.02 Å and half at 6.74 Å", "energy_meV_per_magnetic_atom": 9.2}, {"order": "spins opposed in none of the Mn–Mn pairs at 4.02 Å and all at 6.74 Å", "energy_meV_per_magnetic_atom": 42}, {"order": "spins opposed in half of the Mn–Mn pairs at 4.02 Å and half at 6.74 Å", "energy_meV_per_magnetic_atom": 68}, {"order": "spins opposed in all of the Mn–Mn pairs at 4.02 Å and half at 6.74 Å", "energy_meV_per_magnetic_atom": 98}]}, "ground_state": {"method": "r²SCAN", "program": "dft", "energy_above_hull_meV_per_atom": 55}, "notes_on_the_results": {"notes": ["By their coarse meshes of k-points, the list's energies can be several meV off.", "The magnetic order is undecided, since the lowest states are too close to rank with confidence. One of them has opposed spins and no net moment, and the values are for another.", "This is the lowest state found from six collinear starts. The list's distances and energies, per Mn, are from rougher runs with fewer k-points, on the structure relaxed from parallel spins. With the two compared states relaxed and with the full k-points, the best other state whose large spins aren't parallel lies 3.0 meV per Mn higher. The best other state turns over less often than the simplest orders do, as with two layers up and two down, or unevenly, as with one spin in four. Against parallel spins, the lowest of the simplest lies at +26 meV per Mn with the full k-points.", "It isn't a half-metal: the minority spin has a gap of 0.38 eV, but the Fermi level lies 0.05 eV below it."]}}